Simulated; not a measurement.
{"material": "amorphous SiO₂/largely crystalline HfO₂ with an oxide layer of 50% Sr and 50% Zr", "family": "dipole layers between amorphous silica and largely crystalline hafnia", "design": {"dopant": "Zr", "codopant": "Sr", "share": 50}, "added_cations_1e14_per_cm2": {"Sr": 3.63, "Zr": 3.63}, "method": "Learned potentials made this structure. NEP89 quenched the two films, and PET-MAD relaxed them, and then, with every mass set to 25 u, melted the middle of the stack at 5000 K, held it at 3200 K for 4.5 ps, cooled it to 1400 K in 9 ps and then to 100 K, and relaxed it. r²SCAN at 500 eV (PAW, Γ point, dipole correction) then relaxed it for up to 12 steps, towards 0.12 eV/Å. Atoms tagged 0 stayed where the potentials put them, and those tagged 2 moved as one body. The undoped stacks' and crystalline oxides' values were calculated beforehand in the DFT code, with the same PAW files. A threshold shift is the vacuum step of a blank, which is the same stack with a layer of HfO₂, less this stack's.", "check_against_measurements": "This method missed its check: for six elements, differences between mean shifts were 0.32 V off, where 0.25 was allowed and predicting no change gives 0.44. That supports a large change's direction, and not its size. The other quantities are unchecked. Measured with Sr alone, in other stacks: the most negative of five caps of unknown dose (Kirsch et al., Applied Physics Letters, 2008), whose shifts were 0.25 to 0.6 V in size (Sivasubramani et al., VLSI Symposium 2007). No measured shift was compared for Zr.", "limits": "There is no silicon channel, gate metal or fixed charge, and the layer was put at the interface by hand. The potentials have no explicit long-range electrostatics. PET-MAD's energies favour large dipoles more than r²SCAN's do, so it probably exaggerates differences between layers. The slab's free faces can set its gap. The melt's height is fixed by an assumed volume for each oxide, which the added thickness mostly repeats.", "note": "This is one small glass. Its step scatters from glass to glass by 0.6 to 1.2 V, depending on the layer, so only the mean of many is a prediction. A state's shares are as the DFT code divides it among the atoms, and another division would give other shares.", "zero_of_the_shifts": "The blank only adds HfO₂ to HfO₂, which should shift nothing, yet its vacuum step lies 0.26 ± 0.05 V from that of the stack with no layer, for an unknown cause. So the zero of these shifts is unsure by about that much, and those from the blank were mostly more negative than the measured ones.", "threshold_shift_of_all_cells_V": {"mean": -0.602, "standard_error": 0.078, "cells": 128, "mean_from_the_stack_with_no_layer": -0.338}, "r2SCAN": {"vacuum_step_hafnia_less_silica_eV": 0.037, "slab_gap_eV": 3.862, "highest_filled_state_shares": {"Si": 0.0, "O": 0.95, "Hf": 0.05, "Zr": 0.0, "Sr": 0.0}, "lowest_empty_state_shares": {"Si": 0.01, "O": 0.36, "Hf": 0.15, "Zr": 0.49, "Sr": 0.0}, "threshold_shift_V": -1.642, "largest_force_left_eV_per_angstrom": 0.116, "dopants": {"Sr": {"effective_coordination_number": 5.94, "oxygen_bond_angstrom": 2.584, "share_of_its_oxygens_on_Si": 0.58, "share_of_its_oxygens_on_Hf": 0.58}, "Zr": {"effective_coordination_number": 5.22, "oxygen_bond_angstrom": 2.074, "share_of_its_oxygens_on_Si": 0.6, "share_of_its_oxygens_on_Hf": 0.5}}, "Si_O_Si_bridges": 39, "oxygens_on_one_Si": 18, "O_O_bonds": 0}, "structure_from_the_learned_potentials": {"cell_angstrom": [10.5, 10.5, 29.0], "elements": "Si Si O O Si O O Si O Si Si Si O O O O Si Si O O O O Si O O O O O Si O Si O O O O O Si O Si O Si O O O O O O O O O Si O Si Si Si Si O Si O O O O O Si Si O O O O O O Si O Hf O Hf O O O O O O O O O Hf O Hf Hf O O O O O O Hf Hf O Hf Hf O O O O O O Hf Hf O Hf Hf Hf O O Hf O Hf O O Hf O Hf O O Hf Hf O Hf O O O O O O Hf O O O O Hf O Hf O O O Zr Zr Sr O O O Zr O Sr O O O Sr O Sr O Zr O O", "tags": "01100001000110100010110101011010010101101011100000010111000111101101010122212111112121121221121211112112222111212221222222221211222111221122111111111111111111111111", "positions_angstrom": [[4.136, 7.156, 6.315], [5.816, 8.715, 13.838], [8.088, 2.867, 11.226], [8.192, 3.64, 8.633], [0.783, 10.255, 5.967], [3.46, 0.611, 8.999], [5.888, 6.121, 8.533], [9.354, 7.579, 13.86], [10.328, 5.417, 7.911], [1.398, 2.364, 6.46], [1.23, 7.497, 5.886], [5.925, 6.811, 11.476], [7.196, 9.507, 13.859], [1.045, 3.868, 6.036], [2.49, 2.801, 9.962], [9.166, 0.664, 8.832], [3.33, 0.616, 7.391], [4.938, 7.411, 8.93], [10.022, 9.067, 13.867], [4.761, 0.127, 6.852], [0.339, 2.409, 13.43], [7.27, 7.365, 10.771], [5.347, 4.935, 7.511], [3.457, 0.875, 11.624], [4.253, 4.158, 8.42], [5.806, 7.263, 13.036], [7.31, 9.97, 7.068], [1.217, 6.407, 9.969], [8.784, 6.819, 10.779], [4.71, 5.647, 6.195], [8.885, 3.706, 10.084], [0.608, 2.029, 7.841], [0.932, 1.259, 5.331], [1.094, 0.672, 10.156], [3.703, 7.352, 7.873], [3.244, 5.091, 10.859], [5.804, 9.42, 7.136], [4.942, 3.022, 10.579], [7.44, 3.419, 15.177], [8.168, 1.87, 6.686], [0.028, 1.51, 9.238], [9.794, 10.191, 6.563], [2.775, 3.156, 13.278], [4.761, 9.503, 12.871], [2.281, 7.042, 12.455], [0.265, 6.257, 5.442], [1.03, 7.616, 7.515], [5.348, 8.243, 6.068], [2.071, 10.156, 6.985], [5.714, 8.797, 8.64], [7.937, 3.423, 7.059], [10.248, 2.863, 10.07], [8.584, 0.428, 7.31], [2.661, 1.213, 10.259], [3.735, 3.838, 9.928], [1.907, 5.908, 11.356], [6.418, 3.913, 6.883], [10.377, 4.962, 6.349], [2.784, 7.264, 5.458], [4.706, 7.354, 10.529], [8.713, 4.426, 15.431], [9.518, 7.5, 9.475], [6.45, 3.725, 13.924], [0.256, 6.779, 8.68], [4.706, 0.59, 12.668], [6.127, 1.222, 12.248], [2.973, 2.084, 6.762], [8.944, 5.227, 10.574], [0.846, 8.879, 5.115], [5.947, 5.224, 11.658], [8.918, 4.305, 6.104], [1.292, 3.752, 13.374], [3.464, 0.323, 23.82], [10.084, 7.321, 22.357], [5.95, 2.072, 22.057], [10.337, 5.566, 19.317], [5.948, 5.57, 22.064], [7.666, 1.763, 18.992], [2.117, 9.079, 15.905], [3.867, 3.875, 15.842], [4.658, 3.939, 20.228], [9.293, 7.136, 12.285], [0.699, 9.069, 22.065], [5.118, 8.352, 15.271], [0.696, 5.572, 22.07], [2.465, 5.008, 16.674], [0.54, 0.959, 15.571], [2.171, 2.072, 23.449], [3.428, 2.314, 19.591], [8.712, 3.82, 23.826], [8.673, 2.076, 21.861], [4.779, 9.221, 18.102], [2.178, 8.976, 18.436], [3.426, 2.078, 21.865], [10.002, 0.199, 20.293], [10.084, 3.821, 22.354], [9.621, 1.874, 19.263], [1.126, 4.146, 15.021], [10.132, 2.782, 15.602], [6.148, 0.368, 18.536], [5.949, 9.07, 22.062], [8.592, 5.51, 18.168], [10.071, 3.728, 20.127], [3.424, 9.069, 21.868], [3.462, 3.821, 23.823], [8.67, 5.57, 21.869], [2.17, 5.57, 23.454], [9.332, 6.299, 16.474], [1.681, 6.237, 19.719], [9.323, 9.038, 19.272], [2.17, 9.07, 23.452], [1.447, 0.104, 17.337], [8.713, 0.324, 23.816], [8.711, 7.321, 23.827], [7.419, 9.069, 23.45], [8.319, 2.022, 14.896], [10.087, 0.321, 22.348], [6.271, 3.82, 23.875], [3.421, 5.57, 21.867], [7.421, 2.072, 23.446], [3.461, 7.32, 23.822], [4.837, 0.322, 22.351], [6.274, 0.323, 23.875], [1.021, 3.819, 23.881], [3.459, 5.615, 19.712], [7.419, 5.57, 23.452], [4.489, 7.338, 20.195], [4.798, 2.049, 16.121], [1.024, 0.322, 23.875], [1.021, 7.323, 23.885], [6.271, 7.322, 23.878], [1.914, 1.216, 18.965], [4.598, 0.372, 20.144], [2.701, 3.967, 18.536], [4.833, 3.821, 22.35], [8.673, 9.067, 21.867], [10.128, 2.747, 17.52], [9.829, 7.311, 20.183], [0.699, 2.073, 22.062], [4.834, 7.319, 22.351], [4.348, 1.259, 14.133], [3.617, 9.084, 19.757], [8.204, 7.259, 14.951], [10.011, 0.058, 17.888], [2.823, 6.619, 15.327], [6.319, 3.245, 11.928], [2.173, 1.215, 14.257], [8.672, 0.593, 12.777], [0.57, 5.586, 17.315], [1.984, 10.016, 13.41], [6.178, 0.569, 16.581], [1.616, 8.158, 14.108], [0.973, 4.848, 12.23], [8.298, 9.768, 16.065], [7.488, 9.444, 18.818], [6.486, 3.34, 16.456], [3.743, 6.312, 17.728], [6.779, 4.008, 18.814], [9.482, 8.022, 17.438], [4.338, 5.287, 13.854], [0.104, 6.78, 14.613], [3.714, 8.107, 16.682], [2.942, 1.183, 16.272], [4.822, 2.073, 18.197]]}, "structure_after_r2SCAN": {"cell_angstrom": [10.5, 10.5, 29.0], "elements": "Si Si O O Si O O Si O Si Si Si O O O O Si Si O O O O Si O O O O O Si O Si O O O O O Si O Si O Si O O O O O O O O O Si O Si Si Si Si O Si O O O O O Si Si O O O O O O Si O Hf O Hf O O O O O O O O O Hf O Hf Hf O O O O O O Hf Hf O Hf Hf O O O O O O Hf Hf O Hf Hf Hf O O Hf O Hf O O Hf O Hf O O Hf Hf O Hf O O O O O O Hf O O O O Hf O Hf O O O Zr Zr Sr O O O Zr O Sr O O O Sr O Sr O Zr O O", "tags": "01100001000110100010110101011010010101101011100000010111000111101101010122212111112121121221121211112112222111212221222222221211222111221122111111111111111111111111", "positions_angstrom": [[4.136, 7.156, 6.315], [5.669, 8.652, 13.758], [8.023, 2.834, 11.197], [8.192, 3.64, 8.633], [0.783, 10.255, 5.967], [3.46, 0.611, 8.999], [5.888, 6.121, 8.533], [9.172, 7.587, 13.774], [10.328, 5.417, 7.911], [1.398, 2.364, 6.46], [1.23, 7.497, 5.886], [5.868, 6.744, 11.422], [7.028, 9.475, 13.744], [1.045, 3.868, 6.036], [2.43, 2.791, 9.887], [9.166, 0.664, 8.832], [3.33, 0.616, 7.391], [4.938, 7.411, 8.93], [9.821, 9.072, 13.838], [4.761, 0.127, 6.852], [0.119, 2.39, 13.255], [7.192, 7.313, 10.686], [5.347, 4.935, 7.511], [3.354, 0.862, 11.601], [4.253, 4.158, 8.42], [5.708, 7.2, 12.966], [7.31, 9.97, 7.068], [1.224, 6.426, 9.931], [8.718, 6.807, 10.707], [4.71, 5.647, 6.195], [8.85, 3.688, 10.098], [0.608, 2.029, 7.841], [0.932, 1.259, 5.331], [1.064, 0.65, 10.118], [3.703, 7.352, 7.873], [3.191, 5.047, 10.847], [5.804, 9.42, 7.136], [4.858, 2.942, 10.55], [7.197, 3.386, 15.095], [8.168, 1.87, 6.686], [0.012, 1.52, 9.233], [9.794, 10.191, 6.563], [2.575, 3.084, 13.161], [4.597, 9.439, 12.804], [2.233, 6.986, 12.418], [0.265, 6.257, 5.442], [1.03, 7.616, 7.515], [5.348, 8.243, 6.068], [2.071, 10.156, 6.985], [5.714, 8.797, 8.64], [7.937, 3.423, 7.059], [10.224, 2.864, 10.072], [8.584, 0.428, 7.31], [2.613, 1.21, 10.225], [3.69, 3.809, 9.904], [1.853, 5.877, 11.315], [6.418, 3.913, 6.883], [10.377, 4.962, 6.349], [2.784, 7.264, 5.458], [4.642, 7.322, 10.506], [8.468, 4.396, 15.294], [9.481, 7.484, 9.422], [6.176, 3.694, 13.863], [0.256, 6.779, 8.68], [4.589, 0.533, 12.634], [6.013, 1.163, 12.221], [2.973, 2.084, 6.762], [8.92, 5.214, 10.566], [0.846, 8.879, 5.115], [5.906, 5.158, 11.554], [8.918, 4.305, 6.104], [1.103, 3.703, 13.243], [3.082, 0.32, 23.645], [9.701, 7.317, 22.181], [5.568, 2.068, 21.881], [10.014, 5.551, 19.169], [5.565, 5.567, 21.888], [7.373, 1.75, 18.803], [1.998, 9.152, 15.686], [3.632, 3.906, 15.711], [4.32, 3.93, 20.063], [9.219, 7.205, 12.182], [0.316, 9.066, 21.889], [4.992, 8.285, 15.194], [0.314, 5.568, 21.894], [2.197, 4.994, 16.548], [0.282, 0.924, 15.358], [1.788, 2.068, 23.273], [3.118, 2.294, 19.442], [8.33, 3.816, 23.65], [8.291, 2.073, 21.686], [4.49, 9.204, 17.982], [1.883, 8.936, 18.2], [3.044, 2.075, 21.689], [9.671, 0.188, 20.113], [9.701, 3.818, 22.178], [9.32, 1.851, 19.082], [0.904, 4.121, 14.866], [9.906, 2.76, 15.438], [5.842, 0.354, 18.401], [5.566, 9.067, 21.886], [8.284, 5.5, 18.003], [9.712, 3.709, 19.947], [3.042, 9.066, 21.692], [3.079, 3.817, 23.648], [8.288, 5.566, 21.693], [1.787, 5.566, 23.278], [9.07, 6.269, 16.338], [1.357, 6.213, 19.514], [9.028, 9.02, 19.099], [1.787, 9.066, 23.276], [1.169, 0.106, 17.152], [8.33, 0.32, 23.64], [8.328, 7.317, 23.651], [7.036, 9.066, 23.274], [8.07, 2.003, 14.774], [9.704, 0.318, 22.173], [5.889, 3.816, 23.699], [3.039, 5.566, 21.691], [7.038, 2.068, 23.27], [3.078, 7.316, 23.646], [4.454, 0.318, 22.175], [5.891, 0.319, 23.699], [0.639, 3.816, 23.705], [3.135, 5.612, 19.558], [7.036, 5.566, 23.276], [4.113, 7.356, 20.03], [4.523, 2.063, 16.01], [0.641, 0.318, 23.699], [0.638, 7.319, 23.709], [5.888, 7.318, 23.702], [1.643, 1.145, 18.809], [4.271, 0.374, 19.984], [2.381, 3.938, 18.371], [4.45, 3.817, 22.174], [8.29, 9.064, 21.691], [9.93, 2.689, 17.342], [9.498, 7.297, 20.017], [0.316, 2.069, 21.886], [4.451, 7.315, 22.175], [4.149, 1.188, 14.067], [3.254, 9.102, 19.587], [7.983, 7.219, 14.795], [9.743, 0.038, 17.708], [2.581, 6.637, 15.209], [6.231, 3.176, 11.893], [1.953, 1.139, 14.09], [8.591, 0.543, 12.734], [0.276, 5.535, 17.161], [1.714, 9.976, 13.175], [5.875, 0.556, 16.452], [1.418, 8.141, 13.993], [0.856, 4.835, 12.114], [7.982, 9.745, 15.983], [7.206, 9.44, 18.601], [6.252, 3.319, 16.377], [3.482, 6.284, 17.587], [6.493, 4.014, 18.728], [9.225, 7.998, 17.285], [4.112, 5.284, 13.744], [-0.088, 6.765, 14.501], [3.504, 8.08, 16.549], [2.644, 1.253, 16.126], [4.531, 2.071, 18.064]]}, "run_times": ["melt and quench of 2 cells with the learned potential PET-MAD, 64 runs (164 atoms): 3,184 to 4,962 s each on 4 vCPUs (AMD EPYC, Intel Xeon).", "r²SCAN relaxation, 128 runs (164 atoms): 120 to 1,260 s each on 16 vCPUs (AMD EPYC, Intel Xeon).", "HSE06 single point, 4 runs (164 atoms): 461 to 1,024 s each on 16 vCPUs (AMD EPYC, Intel Xeon)."]}